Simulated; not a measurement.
{"formula": "Hf2NbMn", "space_group": "P4/mmm", "property": "magnetic ordering temperature, exchange couplings and magnons", "method": {"name": "r²SCAN linear response, with a classical Monte Carlo", "program": "The DFT code and UppASD 6.0.2"}, "notes": ["The spins are turned slightly, with all the electrons free to relax, and the energy is mapped on E = −Σ J e·e over pairs of unit vectors, so a positive J favours parallel spins.", "The model leaves out anisotropy, which can hold a collinear order against a small gain.", "The Curie–Weiss temperature is much rougher than an ordering temperature, and can have the wrong sign where couplings compete.", "A coupling's neighbours are the number of such pairs that an atom of its first site has, on average.", "The values leave out spin–orbit coupling.", "The remaining notes are on the crystal's structure and ground state.", "A non-collinear magnetic order, of which none was calculated, may be lower.", "r²SCAN can give a metal moments that are too large, or that the real one lacks, and can choose the wrong order."], "caution": "Some of these results are doubtful; see the notes after them.", "structure": {"cell": {"a": 3.429, "c": 6.504}, "sites": [["Hf", "2g", 0, 0, 0.252], ["Nb", "1c", 0.5, 0.5, 0], ["Mn", "1d", 0.5, 0.5, 0.5]], "relaxed_in": "r²SCAN", "starting_structure": "a calculated one from the Alexandria database"}, "values": {"neel_temperature_K": null, "mean_field_temperature_K": null, "curie_weiss_temperature_K": 279, "model_keeps_the_order": false, "magnon_bandwidth_meV": null, "mean_spins_with_what_they_induce_μB": {"Mn": 3.31}, "chief_couplings": [{"pair": "Mn–Mn", "distance_Å": 3.43, "neighbours": 4, "spins": "parallel", "J_meV": 24.1}, {"pair": "Mn–Mn", "distance_Å": 4.85, "neighbours": 4, "spins": "parallel", "J_meV": -8.9}, {"pair": "Mn–Mn", "distance_Å": 6.5, "neighbours": 2, "spins": "opposed", "J_meV": -20.0}, {"pair": "Mn–Mn", "distance_Å": 6.86, "neighbours": 4, "spins": "parallel", "J_meV": 13.0}, {"pair": "Mn–Mn", "distance_Å": 7.35, "neighbours": 8, "spins": "opposed", "J_meV": 1.0}, {"pair": "Mn–Mn", "distance_Å": 8.11, "neighbours": 8, "spins": "opposed", "J_meV": 1.1}]}, "ground_state": {"method": "r²SCAN", "program": "dft", "energy_above_hull_meV_per_atom": 108, "magnetic_order": "antiferromagnetic"}, "notes_on_the_results": {"notes": ["In this calculation it is a metal. The moment on Hf (0.27 μB) counts as induced, and not as a spin. Induced moments are by Hirshfeld's partitioning.", "All of one atom's couplings add up to: Mn +140 meV. In such a sum each counts as positive where it favours this order. The model fades them out between 12 and 24 Å, and each sum is of the faded ones, though the chief couplings are given whole. In the model, parallel spins lie 34 meV per spin above this order, with the structure held.", "Cooled in UppASD, the model ends in another collinear order, 5.4 meV per spin below this order. That gain is 7.2% of the cooled state's energy. In that state the Mn–Mn pairs at 3.43 Å that are parallel in this order have a mean cosine of 0.00, and the Mn–Mn pairs at 4.85 Å that are parallel in this order have a mean cosine of −1.00.", "In a classical Monte Carlo (UppASD) the cooled state orders at 434 K, against 583 K in mean field. Since that state isn't the collinear order that was calculated, neither of its temperatures is given as a value. Couplings from small turns may not hold so far from the calculated order, so they suggest only that turning some spins would lower it.", "The response is on a k-mesh of 648 points, with a smearing of 0.1 eV.", "A metal's distant couplings converge slowly. In our test on 142 metals of up to 16 atoms, by the force theorem, a k-mesh 1.5 times as fine, with the couplings faded out by 36 Å, changed the mean-field temperature by a median 1%. It changed those stiffnesses and magnon speeds that we would give as values by a median 3%, and one in ten by over 14%, and it reversed the order's stability against small turns in 9 of the metals."]}, "run_times": {"this_property": ["r²SCAN single point (8 atoms, 98 k-points, spin-polarised, light settings): 13 s on 4 vCPUs (AMD EPYC).", "r²SCAN single point with exchange couplings (8 atoms, 648 k-points, spin-polarised): 13 min on 16 vCPUs (Intel Xeon).", "UppASD, classical Heisenberg Monte Carlo temperature scan with the model's ground state (2 spins and 750 couplings per cell, supercells of some thousands of spins): 6.8 min on 2 vCPUs (Intel Xeon).", "Together these used 3.8 vCPU-hours."]}}